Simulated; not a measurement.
{"formula": "Sc3GaC", "space_group": "Pm-3m", "property": "electron–phonon coupling and superconductivity", "method": {"name": "An attempt at harmonic phonons and their coupling to the electrons by linear response in r²SCAN, without spin–orbit coupling, and then at the isotropic Eliashberg equations, with an assumed μ* of 0.13, the conventional value (arXiv:cond-mat/9604124), which we take at the phonons' root mean square energy", "program": "dft"}, "notes": ["The DFT code relaxed the crystal again in r²SCAN, where its volume is the same. Linear response gave its harmonic phonons and their coupling to the electrons, on a mesh that stands for a supercell 13 Å wide. The electrons' smearing of 0.4 eV, with which the phonons were calculated, can hide a weak charge-density wave. For the sums over the Fermi surface, the phonons and their coupling were interpolated onto a much denser mesh."], "caution": "Some of these results are doubtful; see the notes after them.", "values": {"electron_phonon_coupling_lambda": null, "superconducting_temperature_K": null}, "structure": {"cell": {"a": 4.467}, "sites": [["Sc", "3c", 0, 0.5, 0.5], ["Ga", "1a", 0, 0, 0], ["C", "1b", 0.5, 0.5, 0.5]], "relaxed_in": "r²SCAN", "starting_structure": "a calculated one from the Materials Project"}, "ground_state": {"method": "r²SCAN", "program": "dft", "energy_above_hull_meV_per_atom": 0, "magnetic_order": "none"}, "notes_on_the_results": {"notes": ["No value is given. It is a semimetal or a poor metal, with a plasma energy of 0.6 eV in r²SCAN, whose few carriers depend too much on the functional and the mesh.", "The run's numbers follow all the same. They may be far off.", "Coupling: λ = 0.02, with 0.06 states per eV per atom at r²SCAN's Fermi level. The phonons that couple have a logarithmic mean of 21.5 meV and a root mean square of 33.0 meV, so λ⟨ω²⟩ = 18 meV². That product goes inversely as the mass of the atoms that move, so it weighs light atoms most, and compares the strength of scattering only between crystals of like masses. The highest phonon is 74.6 meV.", "Phonons under 17.3 meV give half of λ. By wavevector, the 2% of the zone that couples most strongly gives half. The three lowest of the 15 branches give 9%. By the atoms that move, Sc gives 0.01, Ga gives 0.01 and C gives 0.00.", "Transition: the isotropic Eliashberg equations give none down to 0.1 K with an assumed repulsion of μ* = 0.13, or even 0.10.", "The coupling makes the electrons 1 + λ = 1.02 times as heavy, and with that their heat capacity over the temperature is γ = 0.71 mJ/(mol K²) per formula unit. The bands alone give a plasma energy of E = 0.6 eV and a Fermi speed of v = 0.22 × 10⁶ m/s, in the mean over directions. With no isotropic transition, no gap, penetration depth or coherence length is given.", "With an eighth of the points on the mesh for the Fermi surface, λ comes out 4% higher. The density of states on the mesh for the Fermi surface is 5% below the converged one, so λ is probably about as much too low. The figure that is given for the states at the Fermi level is the converged one, and not the mesh's. The phonons' own mesh wasn't refined. The phonons were calculated directly at none of the wavevectors that would double the primitive cell, so an instability there could be missed.", "The remaining notes are on the crystal's structure and ground state.", "The ground state's bands, in r²SCAN, touch or overlap only slightly, and that functional can close a real gap."], "on_the_method": {"known_error": "In our tests on 39 superconductors it gave 0.3 to 5.5 times the measured transition temperature, and typically 1.3 times, on 20 its λ was typically 1.5 times the value inferred from experiment, and a few metals that hardly superconduct, or don't, got transitions of up to 12 K. Those runs had passed the checks that this one failed."}}, "run_times": {"this_property": ["r²SCAN single point, 2 runs (5 atoms): 3 s (5×5×5 k-mesh) and 5 s (11×11×11 k-mesh) on 4 vCPUs.", "r²SCAN relaxation (5 atoms, 500 k-points, 2 steps): 4 s on 4 vCPUs (AMD EPYC 9R45).", "r²SCAN DFPT electron–phonon coupling with its ground state, Boltzmann resistivity and Eliashberg equations (5 atoms, 9×9×9 k-mesh, 3×3×3 q-mesh, 22×22×22 fine k- and q-mesh): 7.8 min on 32 vCPUs (AMD EPYC).", "Together these used 4.2 vCPU-hours."]}}